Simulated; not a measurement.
{"formula": "Na2Ba6Ru2V2O17", "space_group": "P6_3/mmc", "property": "effective masses", "method": {"name": "r²SCAN without spin–orbit coupling or phonons, as the bare bands' conductivity masses, averaged over each edge's carriers at 300 K", "program": "The DFT code and BoltzTraP2 26.3.1"}, "notes": ["A carrier's mass is the harmonic mean over directions.", "The distance to the next band is the least at one k-point, among the states within 0.1 eV of the edge.", "The masses are averaged over magnetic domains.", "The moments are held in their order, which a real crystal may have lost at 300 K. Another order, even of nearly the same energy, can halve or double a heavy mass.", "Values are capped at 50 mₑ. A heavier mass is only rough, and the interpolation's noise can make it far too light.", "The remaining notes are on the crystal's structure and ground state.", "r²SCAN can choose the wrong magnetic order, or give one to a crystal that really has none."], "caution": "Some of these results are doubtful; see the notes after them.", "values": {"electron_mass_mₑ": 6.0, "electron_masses_by_direction_mₑ": {"in the ab plane": 4.0, "along c": "over 50"}, "electron_density_of_states_mass_mₑ": 6.5, "effective_density_of_conduction_states_at_300_K_per_cm3": 4.2e+20, "distance_to_the_next_conduction_band_of_its_spin_eV": 0.0, "hole_mass_mₑ": 13, "hole_masses_by_direction_mₑ": {"in the ab plane": 8.5, "along c": "over 50"}, "hole_density_of_states_mass_mₑ": 14, "effective_density_of_valence_states_at_300_K_per_cm3": 1.4e+21, "distance_to_the_next_valence_band_of_its_spin_eV": 0.0}, "structure": {"cell": {"a": 5.848, "c": 29.7}, "sites": [["Na", "4e", 0, 0, 0.1244], ["Ba", "2a", 0, 0, 0], ["Ba", "2b", 0, 0, 0.25], ["Ba", "4f", "1/3", "2/3", 0.0929], ["Ba", "4f", "1/3", "2/3", 0.6793], ["Ru", "4f", "1/3", "2/3", 0.2047], ["V", "4f", "1/3", "2/3", 0.5524], ["O", "4f", "1/3", "2/3", 0.0046], ["O", "6h", 0.4874, 0.9748, 0.25], ["O", "12k", 0.1753, 0.3506, 0.5731], ["O", "12k", 0.1776, 0.3552, 0.1704]], "relaxed_in": "r²SCAN", "starting_structure": "a calculated one from the Materials Project"}, "ground_state": {"method": "r²SCAN", "program": "dft", "energy_above_hull_meV_per_atom": 0, "magnetic_order": "antiferromagnetic"}, "notes_on_the_results": {"notes": ["Electrons: 3.98 mₑ in the ab plane and 2100 along c, with a harmonic mean of 5.96. Their density-of-states mass, with all bands and valleys, is 6.50 mₑ. Two bands of one spin meet at the edge, to within 5 meV.", "Holes: 8.53 mₑ in the ab plane and 530 along c, with a harmonic mean of 12.7. Their density-of-states mass, with all bands and valleys, is 14.4 mₑ. Four bands of one spin meet at the edge, to within 5 meV.", "The gap of these bands, 1.57 eV, is well under HSE06's, 2.90, so their edges may be other states than the real ones, or have other shapes.", "The magnetic cell is twice as large as the crystal's primitive cell. That folds the bands, so the next band can be the same one, brought from another wavevector.", "The remaining notes are on the crystal's structure and ground state.", "Without a U, the gap in r²SCAN of a compound with moments on an open d shell can be several times too narrow.", "The ground state leaves out spin–orbit coupling, which is strong on Ru, and can change or remove the moments, and with them the order and any gap."], "on_the_method": {"known_error": "We have no test on magnets or on bands as narrow as its electrons' and holes', whose masses depend strongly on the functional, and whose real carriers often hop as small polarons."}}, "run_times": {"this_property": ["r²SCAN single point with band energies, 10 runs (116 atoms, 24 k-points, spin-polarised): from 2.2 min (bands at 2 k-points) to 13 min (bands at 108 k-points) on 16 vCPUs (AMD EPYC), summing to 94 min.", "BoltzTraP2, band interpolation and Boltzmann transport (116 atoms, 48 bands, 144 irreducible k-points): 4 s on 4 vCPUs (AMD EPYC).", "Together these used 25 vCPU-hours."]}}